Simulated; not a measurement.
{"formula": "Ba2PdP", "space_group": "P2_1/m", "property": "orbital make-up of the electronic states", "method": {"name": "r²SCAN+rVV10, with Löwdin's projections of the states", "program": "our DFT code", "known_error": "In our tests on 61 crystals, our DFT code and VASP agreed within 0.05 eV on a centre and 1 point on a share nine times in ten, but another choice of orbitals often changes a share by 10 to 60% of itself, and typically moves a centre by 0.1 eV, or by 0.3 for an early metal's d and 0.7 for a metal's p."}, "notes": ["Our DFT code projects the states on free atoms' orbitals, made orthogonal by Löwdin's method, and our own script averages over energy, so counts and shares are approximate.", "A shell's centre is the mean energy of the middle 80% of its filled states, over all its element's atoms, and its marks are the means around their 10% and 90% points. Its count includes its share of the bonds, so a formally empty shell has one too.", "Energies are from the Fermi level, and states are counted down to −12 eV, or −17 for Ba 5p and P 3p. A shell may have gaps between its marks, so its centre is a mean and needn't be a level. Weight in a distant band can pull a mark far out, and the centre too.", "Densities of states are of both spins, and are converged to about 5%, except beside narrow peaks and in dips. Those at the Fermi level are averaged over about 0.1 eV, so beside a steep edge they take in its tail.", "The rest of the states lies in shells that aren't named, such as most elements' outer s, or in no orbital, as between the atoms. Most metals' empty p shells aren't projected on, so their neighbours' counts and shares take in part of that weight.", "The empty d shell of Ba is projected on for the shares, and not for the counts.", "The d shell of Ba is wide enough to take in part of the neighbours' states, so its weight at the Fermi level can be too high.", "These states are calculated without spin–orbit coupling, which would split Ba 5p."], "structure": {"cell": {"a": 6.246, "b": 4.536, "c": 8.859, "beta": 107.85}, "sites": [["Ba", "2e", 0.2076, 0.25, 0.4172], ["Ba", "2e", 0.7105, 0.25, 0.9366], ["Pd", "2e", 0.2047, 0.25, 0.765], ["P", "2e", 0.6606, 0.25, 0.2866]], "relaxed_in": "r²SCAN+rVV10", "starting_structure": "a calculated one from the Alexandria database"}, "values": {"filled_shells": {"Ba 5p": {"electrons_per_atom": 6.0, "centre_eV": -14.16, "lower_mark_eV": -14.6, "upper_mark_eV": -13.6}, "Pd 4d": {"electrons_per_atom": 9.5, "centre_eV": -3.18, "lower_mark_eV": -4.2, "upper_mark_eV": -1.9}, "P 3p": {"electrons_per_atom": 4.6, "centre_eV": -2.7, "lower_mark_eV": -4.5, "upper_mark_eV": -1.0}}, "states_at_the_fermi_level_per_eV_per_atom": 0.68, "mean_states_per_eV_per_atom_in_ranges_from_the_fermi_level": {"−1.5 to 0 eV": 0.44, "−0.3 to 0 eV": 0.59, "0 to 0.3 eV": 0.66, "0 to 1.5 eV": 0.81}, "shares_at_the_fermi_level_percent": {"Ba 5d": 55, "P 3p": 13, "Pd 4d": 7, "the rest": 25}, "states_at_the_fermi_level_per_eV_per_atom_of_its_element": {"Ba 5d": 0.75, "Pd 4d": 0.19, "P 3p": 0.36}}, "ground_state": {"method": "r²SCAN+rVV10", "program": "our DFT code", "energy_above_hull_meV_per_atom": 138, "magnetic_order": "none"}, "notes_on_the_results": {"notes": ["Within 1.5 eV of the Fermi level the density of states, per eV and atom and averaged over about 0.1 eV, is highest (1.10) at the upper end of that range. Within 1.5 eV of the Fermi level it is lowest (0.10) at −0.65 eV."]}, "run_times": {"this_property": ["Our DFT code, r²SCAN+rVV10 single point with density of states, 2 runs (8 atoms, 240 k-points, 1,320-point k-mesh for the density of states): 32 to 39 s each on 16 vCPUs (AMD EPYC).", "Of these, the runs added for the analysis of the shells (methods run: r²SCAN+rVV10) used 8.5 vCPU-minutes.", "Of these, the runs added for the analysis of the Fermi level (methods run: r²SCAN+rVV10) used 10 vCPU-minutes.", "A calculation may also rest on runs that weren't added for it."]}}